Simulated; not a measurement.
{"material": "amorphous Sc₀.₈Si₀.₂O₁.₆ on Si", "family": "amorphous insulators on silicon, germanium and other cubic channels", "design": {"channel": "Si", "host": "Sc", "guest": "Si", "share": 0.2, "nitrogen": 0}, "what": "one cell of amorphous Sc₀.₈Si₀.₂O₁.₆", "formula": "Sc32O64Si8", "method": "Quenched from the melt with the learned potential PET-MAD, which also gave the vibrations, and relaxed with its cell in r²SCAN (our DFT code). The gap with vibrations is from one snapshot, so its difference from the gap at rest is noisy. A gap is at Γ. It passes over one filled level for every 20 anions, and up to as many empty ones that are spread over fewer than ten atoms. Our DFT code is version 0.2.0, and VASP is version 6.6.1, in our patched build r10. PET-MAD gives forces in two ways, as the gradient of its energy and by a quicker direct prediction, which needn't agree with it. This cell was quenched with the gradient, and the glasses in the method's own check against measurements with the direct forces. The optical permittivity is from r²SCAN in VASP.", "check_against_measurements": {"summary": "This method failed its check, against internal photoemission from one group on 12 channels and photoemission from seven groups on silicon. Between channels, a change in the insulator's conduction edge over the channel's valence edge was 0.68 eV off (root mean square), where 0.5 was allowed and predicting no change gives 0.70. A change of insulator was 0.69 eV off for electrons, against 0.64, and 0.87 for holes, against 0.92. Without silica, both were about twice as far off as predicting no change. Against internal photoemission, the conduction edges of insulators other than silica lay 0.5 eV too low on silicon, on average, and 0.5 eV too high on germanium. Barriers for holes were 0.7 eV too high on average, and Al₂O₃'s and HfO₂'s on silicon 0.9 to 2.3 eV too high. Nine of the alloy channels weren't compared, SiGe among them. The channel's gap, which the barrier for electrons subtracts, is unchecked, as are the density, the permittivity and the bonds.", "properties": {}}, "caveats": ["By our own rule, a cell is partly crystallised if its cations' strongest Bragg peak is over half a perfect crystal's. Glassy ones have 0.15 to 0.4 of it, and some lie between.", "The hybrid's gaps of these glasses can miss those of real films by about 2 eV either way. Silica's is 9.9 eV against a measured 8.9 (Afanas'ev and Stesmans, 2000)."], "quench_ps": 13.8, "partly_crystallised": false, "density_g_cm3": 3.37, "optical_permittivity_zz": 3.663, "gap_ev": {"r2scan": 4.673, "hse06": 5.837, "dielectric_dependent_pbe0": 6.813, "dielectric_dependent_pbe0_with_vibrations": 6.534}, "cations": {"Sc": {"anions_around": 5.719, "median_bond_angstrom": 2.09}, "Si": {"anions_around": 4.0, "median_bond_angstrom": 1.635}}, "largest_force_left_ev_angstrom": 0.033, "structure_from_learned_potential": {"lattice_angstrom": [[10.949, 0.0, 0.0], [0.0, 10.949, 0.0], [0.0, 0.0, 10.949]], "sites_fractional": [["Sc", 0.3413, 0.6051, 0.5287], ["Sc", 0.3516, 0.3335, 0.436], ["O", 0.563, 0.8663, 0.1668], ["Si", 0.8549, 0.9748, 0.0953], ["O", 0.2821, 0.5046, 0.3707], ["O", 0.7143, 0.7259, 0.3287], ["O", 0.9717, 0.2778, 0.0343], ["Sc", 0.0747, 0.789, 0.5098], ["O", 0.081, 0.0348, 0.7659], ["Si", 0.5113, 0.2381, 0.2576], ["Sc", 0.7424, 0.0526, 0.8809], ["O", 0.9963, 0.9965, 0.0429], ["Si", 0.1708, 0.4106, 0.7396], ["Sc", 0.7837, 0.8892, 0.3973], ["Sc", 0.0289, 0.6564, 0.8346], ["Sc", 0.4105, 0.5917, 0.8595], ["O", 0.9183, 0.2597, 0.2718], ["O", 0.1614, 0.633, 0.529], ["O", 0.8983, 0.6672, 0.5023], ["O", 0.9232, 0.5432, 0.9622], ["O", 0.4185, 0.9265, 0.3325], ["Sc", 0.5951, 0.4673, 0.0768], ["Sc", 0.882, 0.2703, 0.4465], ["O", 0.4107, 0.7415, 0.9796], ["Sc", 0.6144, 0.1446, 0.56], ["O", 0.0298, 0.1557, 0.51], ["O", 0.3157, 0.9778, 0.8647], ["Sc", 0.3558, 0.9737, 0.4948], ["Si", 0.5349, 0.9793, 0.2596], ["O", 0.187, 0.4094, 0.1149], ["O", 0.0964, 0.8011, 0.318], ["O", 0.8237, 0.9594, 0.7528], ["O", 0.512, 0.5749, 0.2098], ["O", 0.7798, 0.1021, 0.0717], ["Sc", 0.111, 0.4733, 0.4557], ["O", 0.2811, 0.1451, 0.4803], ["Sc", 0.4658, 0.0659, 0.7989], ["Sc", 0.0533, 0.1333, 0.9159], ["O", 0.0434, 0.4935, 0.7465], ["O", 0.648, 0.0076, 0.3499], ["O", 0.7885, 0.487, 0.1715], ["O", 0.893, 0.1826, 0.8213], ["Sc", 0.6413, 0.3273, 0.8066], ["Sc", 0.1864, 0.892, 0.76], ["O", 0.6507, 0.5775, 0.6245], ["O", 0.7398, 0.4451, 0.4564], ["O", 0.5596, 0.4852, 0.8575], ["Sc", 0.3424, 0.0596, 0.0272], ["O", 0.8864, 0.9393, 0.2357], ["O", 0.789, 0.4246, 0.7545], ["O", 0.1758, 0.7516, 0.9147], ["O", 0.732, 0.3489, 0.9702], ["O", 0.2684, 0.4753, 0.8331], ["Sc", 0.9332, 0.0734, 0.6556], ["O", 0.9293, 0.9171, 0.5221], ["Sc", 0.8261, 0.5826, 0.3455], ["Sc", 0.081, 0.6507, 0.2198], ["O", 0.2319, 0.3983, 0.6043], ["O", 0.5994, 0.3285, 0.6196], ["O", 0.3952, 0.6611, 0.6954], ["Sc", 0.9169, 0.3641, 0.8772], ["O", 0.5651, 0.9837, 0.9247], ["O", 0.1983, 0.1682, 0.0468], ["Sc", 0.8462, 0.8125, 0.6541], ["O", 0.2439, 0.6613, 0.1306], ["O", 0.4087, 0.2012, 0.9176], ["O", 0.2482, 0.9008, 0.0982], ["O", 0.1581, 0.3054, 0.3702], ["O", 0.4818, 0.0164, 0.6163], ["Sc", 0.6027, 0.8191, 0.9863], ["Sc", 0.5575, 0.7477, 0.629], ["Sc", 0.0858, 0.944, 0.2055], ["Si", 0.6144, 0.4553, 0.5428], ["O", 0.4154, 0.4512, 0.0294], ["O", 0.6937, 0.8416, 0.5566], ["O", 0.7038, 0.6332, 0.0154], ["O", 0.0048, 0.5263, 0.3168], ["O", 0.2221, 0.8892, 0.5756], ["O", 0.1327, 0.2935, 0.8263], ["O", 0.8589, 0.6595, 0.7574], ["O", 0.0437, 0.7834, 0.706], ["O", 0.6069, 0.7445, 0.8114], ["Sc", 0.0914, 0.2712, 0.1796], ["Sc", 0.5357, 0.726, 0.3014], ["Sc", 0.8039, 0.2773, 0.1295], ["Si", 0.8373, 0.5903, 0.0747], ["O", 0.9174, 0.6881, 0.1494], ["O", 0.7803, 0.8861, 0.0026], ["O", 0.4872, 0.1039, 0.186], ["O", 0.4797, 0.4712, 0.4849], ["O", 0.7901, 0.1485, 0.5431], ["O", 0.631, 0.1491, 0.7627], ["Sc", 0.7056, 0.5933, 0.827], ["Sc", 0.2826, 0.3338, 0.9679], ["O", 0.9667, 0.3973, 0.5384], ["O", 0.5208, 0.219, 0.4057], ["Sc", 0.3359, 0.498, 0.1908], ["Si", 0.2725, 0.7693, 0.0298], ["Sc", 0.8701, 0.5248, 0.6189], ["Si", 0.1458, 0.1656, 0.4221], ["O", 0.1315, 0.0916, 0.2931], ["O", 0.3865, 0.3164, 0.2507], ["O", 0.4575, 0.7315, 0.4696], ["O", 0.6207, 0.308, 0.1903]]}, "structure_after_r2scan": {"lattice_angstrom": [[11.013, 0.007, 0.046], [0.007, 11.097, -0.195], [0.046, -0.195, 10.838]], "sites_fractional": [["Sc", 0.345, 0.604, 0.5258], ["Sc", 0.3499, 0.332, 0.435], ["O", 0.5654, 0.8656, 0.1709], ["Si", 0.8535, 0.9773, 0.0944], ["O", 0.2843, 0.4983, 0.3718], ["O", 0.7174, 0.7261, 0.3314], ["O", 0.9709, 0.2846, 0.0334], ["Sc", 0.0757, 0.788, 0.5093], ["O", 0.0792, 0.0372, 0.7655], ["Si", 0.5098, 0.236, 0.254], ["Sc", 0.7377, 0.0561, 0.8811], ["O", 0.9946, 0.9962, 0.042], ["Si", 0.1737, 0.412, 0.7397], ["Sc", 0.7811, 0.8913, 0.4012], ["Sc", 0.0264, 0.661, 0.8343], ["Sc", 0.4168, 0.5868, 0.8593], ["O", 0.9165, 0.2632, 0.2719], ["O", 0.1657, 0.6361, 0.5258], ["O", 0.9016, 0.6668, 0.5031], ["O", 0.919, 0.548, 0.9605], ["O", 0.4145, 0.9256, 0.3369], ["Sc", 0.5949, 0.4621, 0.074], ["Sc", 0.8798, 0.2702, 0.448], ["O", 0.4104, 0.7406, 0.9802], ["Sc", 0.6128, 0.1427, 0.5527], ["O", 0.0274, 0.1604, 0.5095], ["O", 0.3161, 0.9755, 0.8653], ["Sc", 0.348, 0.9818, 0.4979], ["Si", 0.5309, 0.9778, 0.2657], ["O", 0.1874, 0.4118, 0.1153], ["O", 0.0921, 0.8011, 0.3165], ["O", 0.8259, 0.9641, 0.7549], ["O", 0.5128, 0.5716, 0.2107], ["O", 0.7832, 0.1049, 0.0708], ["Sc", 0.1111, 0.4756, 0.4558], ["O", 0.2761, 0.1494, 0.4784], ["Sc", 0.4653, 0.0673, 0.8016], ["Sc", 0.0459, 0.1354, 0.9176], ["O", 0.0517, 0.4994, 0.7487], ["O", 0.6401, 0.0068, 0.3622], ["O", 0.7887, 0.4871, 0.1709], ["O", 0.8911, 0.1881, 0.8179], ["Sc", 0.6546, 0.3273, 0.801], ["Sc", 0.1831, 0.8947, 0.7626], ["O", 0.6561, 0.5712, 0.624], ["O", 0.7417, 0.4445, 0.4492], ["O", 0.5665, 0.4818, 0.8586], ["Sc", 0.3326, 0.0598, 0.0306], ["O", 0.8815, 0.9431, 0.236], ["O", 0.7987, 0.4276, 0.7547], ["O", 0.1751, 0.7488, 0.9171], ["O", 0.7334, 0.3498, 0.9695], ["O", 0.2781, 0.4673, 0.8318], ["Sc", 0.9315, 0.075, 0.6528], ["O", 0.9284, 0.9153, 0.5232], ["Sc", 0.8303, 0.5845, 0.3434], ["Sc", 0.0813, 0.6485, 0.2164], ["O", 0.2307, 0.398, 0.6011], ["O", 0.6117, 0.3267, 0.6137], ["O", 0.4017, 0.6531, 0.6954], ["Sc", 0.9271, 0.3678, 0.8733], ["O", 0.5674, 0.9809, 0.9194], ["O", 0.1903, 0.1711, 0.0446], ["Sc", 0.8477, 0.814, 0.6572], ["O", 0.2474, 0.6616, 0.1325], ["O", 0.4031, 0.1949, 0.9262], ["O", 0.2448, 0.8994, 0.1002], ["O", 0.156, 0.3056, 0.3684], ["O", 0.4744, 0.0307, 0.6144], ["Sc", 0.6027, 0.8217, 0.9854], ["Sc", 0.563, 0.7366, 0.6297], ["Sc", 0.0799, 0.9417, 0.2064], ["Si", 0.6173, 0.4506, 0.538], ["O", 0.4169, 0.4455, 0.0285], ["O", 0.6942, 0.8389, 0.5623], ["O", 0.7019, 0.634, 0.0217], ["O", 0.0098, 0.5267, 0.314], ["O", 0.2215, 0.8893, 0.5783], ["O", 0.1274, 0.2997, 0.8249], ["O", 0.8582, 0.6625, 0.7564], ["O", 0.0422, 0.7854, 0.7079], ["O", 0.608, 0.7361, 0.8143], ["Sc", 0.0896, 0.277, 0.1795], ["Sc", 0.5408, 0.7245, 0.2993], ["Sc", 0.8041, 0.2817, 0.1282], ["Si", 0.8338, 0.5914, 0.0778], ["O", 0.9136, 0.6858, 0.1589], ["O", 0.7784, 0.8874, 0.0023], ["O", 0.4872, 0.0978, 0.1886], ["O", 0.4807, 0.4651, 0.488], ["O", 0.7895, 0.144, 0.5391], ["O", 0.6289, 0.1509, 0.7637], ["Sc", 0.7112, 0.5915, 0.8326], ["Sc", 0.2819, 0.3317, 0.967], ["O", 0.9658, 0.4016, 0.5359], ["O", 0.5183, 0.2214, 0.4035], ["Sc", 0.3382, 0.4972, 0.1915], ["Si", 0.2727, 0.7672, 0.032], ["Sc", 0.8651, 0.5276, 0.6147], ["Si", 0.1426, 0.1693, 0.4197], ["O", 0.1282, 0.0915, 0.2903], ["O", 0.3848, 0.312, 0.2456], ["O", 0.4649, 0.7235, 0.4686], ["O", 0.6184, 0.3043, 0.186]]}, "run_times": ["r²SCAN and HSE06 on the channel's crystal in our DFT code (8 atoms): 26 s on 16 vCPUs (Intel Xeon).", "melt and quench of the insulator on the channel with PET-MAD, 10 runs (221 atoms): 1,011 to 1,446 s each on 16 vCPUs (AMD EPYC).", "r²SCAN relaxation of the stack in our DFT code, 10 runs (221 atoms): 116 to 209 s each on 16 vCPUs (Intel Xeon).", "melt, quench and vibrations of the glass with PET-MAD, on its energy's gradient, 6 runs (104 atoms): 3,682 to 3,884 s each on 4 vCPUs (AMD EPYC).", "r²SCAN relaxation of the glass in our DFT code, 6 runs (104 atoms): 75 to 709 s each on 16 vCPUs (AMD EPYC, Intel Xeon).", "levels of the glass in our DFT code, once with HSE06 and twice with dielectric-dependent PBE0, 6 runs (104 atoms): 273 to 577 s each on 16 vCPUs (AMD EPYC, Intel Xeon)."]}